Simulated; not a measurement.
{"formula": "Mg2AsN3", "space_group": "Cmc2_1", "property": "point defect", "of": {"defect": "interstitial H"}, "method": {"name": "HSE06 supercell at one k-point, with the atoms held where r²SCAN left them after a search in PBEsol, and corrected for its size", "program": "VASP 6.6.1, with our DFT code for the band gap and the permittivities, and pydefect 0.10.1 for the correction", "known_error": "Hydrogen's levels were 0.09 eV from measured ones on average in eight semiconductors, though in wide gaps it came out deep where a shallow state is also seen."}, "notes": ["Charges from +1 to −1 were calculated, in a supercell of 72 atoms whose images lie 9.9 Å apart. There, at one mean-value k-point, away from Γ, VASP relaxed twelve defect structures with PBEsol, and then, with r²SCAN, the best at each charge that the defect held. A relaxation stops, often at its first step in the second functional, once it is predicted to gain under 4 meV more in the first or 8 meV in the second, and that gain is counted. One that runs out of steps may have up to 50 meV left. The size correction (after Kumagai and Oba) uses a static permittivity of 7.6 to 10.5 by axis.", "Only its likeliest places were calculated, so a lower one may have been missed. Only the nearest neighbours are listed, so longer bonds may be left out.", "The remaining notes are on the crystal's structure and ground state.", "The gap in r²SCAN is typically 20 to 30% too narrow, by our tests."], "caution": "Some of these results are doubtful; see the notes after them.", "values": {"host_band_gap_eV": 4.1, "stable_charges": [1, -1], "transition_levels": [{"charges": "+1/-1", "above_valence_band_eV": 3.19, "below_conduction_band_eV": 0.91}]}, "structure": {"cell": {"a": 9.93, "b": 5.745, "c": 5.036}, "sites": [["Mg", "8b", 0.1661, 0.163, 0], ["As", "4a", 0, 0.3334, 0.5005], ["N", "4a", 0, 0.3675, 0.8674], ["N", "8b", 0.1494, 0.1884, 0.4138]], "relaxed_in": "r²SCAN", "starting_structure": "a calculated one, made by putting other elements into a structure from the Materials Project or the Crystallography Open Database and relaxing it with the learned potential PET-OMat"}, "ground_state": {"method": "r²SCAN", "program": "our DFT code", "energy_above_hull_meV_per_atom": 0, "magnetic_order": "none"}, "notes_on_the_results": {"notes": ["VASP then ran HSE06 on four of the defect's structures and on the perfect cell, with the atoms held. Those are the states that were stable in r²SCAN or might become so, and the hybrid hasn't tested any other charge. The valence-band top is the perfect cell's highest level, moved by r²SCAN's step from its k-point to the true top, and the gap of 4.1 eV is HSE06's by our DFT code.", "As the Fermi level rises through the gap, the defect's charge goes from +1 to −1. (+1/−1) lies 3.19 eV above the valence-band top and 0.91 eV below the conduction-band bottom. It takes more than one electron at once (negative U), and there the charge 0 lies 0.85 eV higher by a hydrogen-like estimate.", "Counting from the valence-band top, the study from r²SCAN's energies, in the same gap, has (+1/−1) at 3.14 eV.", "At a charge of +1, it has 1 N at 1.04 Å. At a charge of −1, it has 1 As at 1.66 Å and 2 Mg at 2.09 Å.", "HSE06 often makes so wide a gap too narrow, by a few tenths of an eV or, in the widest, by over 2 eV, so levels may lie further from one edge or both than is given, and one just inside the true gap may be missed."]}, "run_times": {"this_property": ["Our DFT code, r²SCAN single point (12 atoms, 72 k-points): 6 s on 4 vCPUs (Intel Xeon 6975P-C).", "Our DFT code, HSE06 single point with band energies (12 atoms, 36 k-points, bands at 3 k-points): 38 s on 16 vCPUs (Intel Xeon).", "Our DFT code, r²SCAN single point with band energies (12 atoms, 126 k-points, bands at 4 k-points): 8 s on 4 vCPUs (AMD EPYC 9R14).", "Our DFT code, r²SCAN DFPT Γ-point phonons, permittivity and Born charges with their ground state (12 atoms, 72 k-points, further k-points of its own for the field's response): 28 s on 16 vCPUs (AMD EPYC).", "pydefect, finite-size charge corrections, 18 runs: 1 to 2 s each on 4 vCPUs, summing to 35 s.", "Its runs, timed or not, include those on the perfect crystal, and the semilocal search for the defect's structures."]}}